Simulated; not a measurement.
{"title": "A matched pair for the selective deposition of Mo: MoCl₅, with Hacac as the inhibitor, on W(110) and on Si₃N₄", "precursor": "MoCl₅ [molybdenum pentachloride]", "inhibitor": "Hacac [acetylacetone (enol)]", "co-reactant": "H₂ [hydrogen]", "series": ["Selective deposition: each precursor, after Hacac [acetylacetone (enol)], on two surfaces. The first is bare W(110), and the second is amorphous Si₃N₄ with 4.3 NH₂ and 4.3 NH per nm²", "Selective deposition: MoCl₅ [molybdenum pentachloride], after each inhibitor, on two surfaces. The first is bare W(110), and the second is amorphous Si₃N₄ with 4.3 NH₂ and 4.3 NH per nm²"], "method": "Plane-wave PAW DFT, on periodic slabs. Learned potentials quenched any glass and proposed the poses and paths, and r²SCAN+rVV10 refined the lowest, so it gives the structures, bond lengths and charges. The other functionals' energies are single points on those structures, with hybrids only where the slab has a gap. A lower pose or path may exist, and only a few sorts of first reaction were searched. On a layer those were up to three sorts at what is left of the surface, and one attack on the inhibitor.", "known_errors": "Such calculations failed our test of whether they predict a measured selectivity. A kinetic rule, which we fixed beforehand, turned their energies into a call of growth on one surface, on the other, or with no selectivity. It was right for 22 of 50 published cases (44%), where always saying “no selectivity” is right for 25. Of the 25 selective cases it got 6 and had 3 backwards, and it called 9 of the other 25 selective. Where all the functionals agreed it was right for 19 of 38. On 24 further cases it got 11, as does that same guess. This tests the slabs, the energies and that rule together, and says nothing of any one energy's accuracy. The simpler comparisons of rates that are given here weren't tested themselves, and neither they nor the methods' agreement should be read as a forecast of whether or where a film grows. Each surface is one small, ideal patch, which is taken to stay as it is. A rate is that of the most reactive site that was found, however scarce, so a face with few such sites can seem as reactive as one with many. Steps, grain boundaries, dirt, later reactions, the precursor's decomposition in the gas and the growth of nuclei are left out, so a ratio of first steps' rates isn't a film's selectivity. This method's transition states missed our check against measurements: r²SCAN+rVV10 put 18 of 19, mostly of small molecules on silicon and metals, lower against the gas than experiments do, and was off by 0.38 eV on average (76% of their mean size, or 3.7 decades in a rate at 250 °C), and rev-vdW-DF2 by 0.30 eV (59%). A second check judged r²SCAN+rVV10's mean errors by pass marks that we fixed beforehand. Its measurements are mostly of small molecules, and its desorptions mostly of weakly bound ones, near 200 K. The 55 free-energy barriers to desorption from metals were 22% off, mostly too high, which passes, but is no better than guessing one value for all (rev-vdW-DF2 was 30% off, mostly too low, and misses). Without Au and Ag r²SCAN+rVV10's error is 32%, which would miss. The 31 on bare oxides and graphite were 18% off, which passes (rev-vdW-DF2 was 29% off, and misses). The 20 prefactors of desorption were 1.5 decades off, mostly too high, which only just passes, but is no better than guessing one value for all. The 16 free-energy barriers to a first reaction on metals were 26% off, mostly too low, which misses (rev-vdW-DF2 was 26% off, mostly too low, and misses). The 14 free-energy barriers to a layer's decomposition on metals were 51% off, mostly too high, which misses, and is no better than guessing one value for all (rev-vdW-DF2 was 50% off, and misses). The worst was four times too high, in a perfect layer that left its fragments no free site, and 3 more layers gave no value. The 10 chances that a precursor reacts at a collision were 4.2 decades off, too high in 8, which misses, and is no better than guessing one value for all (rev-vdW-DF2 was 4.0 decades off, too high in 8, and misses). About half of those references are our estimates from the dose that saturates a face, whereas the calculation is for its best site. The 12 chances that H₂ or CH₄ reacts at a collision with a metal were 1.6 decades off, too high in 12, which passes (rev-vdW-DF2 was 1.0 decades off, too high in 10, and passes). The 43 full layers' densities were 27% off, which misses. On metals the outcome was right for 42 of 43 molecules that react on heating, and 18 of 27 that leave whole, which misses. Another 5 of its slowest cases hadn't ended. No rate was checked for a precursor of Mo, Ru or Hf, on a native oxide, or for any precursor on a layer. The Si₃N₄ slab isn't in its lowest form. The values here count from the slab as it was prepared, unless they say otherwise.", "definitions": "Energies are electronic ones, in eV, with no zero-point term. A binding energy, a top and a reaction energy count from the surface and the molecule apart, and are negative where they lie lower. A reaction's top is its highest saddle, or what stands in for one, and its products may lie higher still. Its barrier is that top above the whole molecule's bound state, as it's given. No barrier was searched between that state and the gas or a path's start, so the desorption barrier is taken as the binding's size. A reaction's values are those of the site where its path was followed, and its product may lie lower at another. A table of the fastest reaction's rates takes each method's own fastest at each temperature. But on a layer each reaction's way in from the gas was followed too, and gives the top where it's the harder step. A layer's loss counts from the intact layer, with any co-reactant apart. It's that of one of the better-held molecules, so a weaker one may go sooner, and the last ones later. A method that has no value for it is given r²SCAN+rVV10's in the fates. Those and the uptakes are a freshly dosed layer's, before any co-reactant. A star marks what is bound to the surface, and ·H a molecule or ligand that has taken up a hydrogen.", "rates": {"about": "Rates are by transition-state theory, from each named method's energies on r²SCAN+rVV10's structures, with a value for each temperature. The spread is the range of the methods' logarithms. rev-vdW-DF2 and optB88-vdW are close kin, so their agreement shows little. Gases are ideal, with their translation, rigid rotation, symmetry number and spin. Calculated vibrations are r²SCAN+rVV10's harmonic ones, of the whole molecule and of the surface's light atoms that it engages. A small imaginary one counts as real, and any under 50 cm⁻¹ is raised to that. Vibrations from the clean face are r²SCAN+rVV10's harmonic ones for the same sort of state without the inhibitor, so they leave out any entropy that crowding takes. Estimated vibrations come from a rule of ours, which turns a gas's rigid motions into soft vibrations and is fitted to calculated ones, so their prefactors are only typical ones. On 919 calculated states, most of them outside that fit, it misses the free energy's thermal part by 12% on average (about 13-fold in a rate at 280 °C), and by far more with bulky ligands, so it's shifted to match a like calculated state where there is one. Every site is taken to cover 0.2 nm², to match the calculated one, to ignore its neighbours and to trap each molecule that strikes it while it's empty. Desorption follows from that by detailed balance. “At once” marks a constant over kT/h, about 10¹³ s⁻¹, where this theory fails and no spread is given. A reaction's rate is how fast an unreacted site is converted for good, if that were its only reaction. A product can fall back until its by-product leaves, or until a further step uses it up, which is assumed to take a second. Only the time that a site spends unreacted is counted, so a rate can exceed that step's. A layer's group that leaves as a molecule counts as lost only once it's in the gas. An H atom that splits off an arriving molecule on a metal is assumed not to return. The rate includes the wait for a molecule, so it can't exceed the collisions, and methods that all reach that limit may still differ on the barrier. Tunnelling, other conformers and a weakly bound molecule's free gliding are left out, so the spread isn't the whole error. These are single steps on an ideal face, and not rates of growth.", "celsius": [250, 400, 550], "pressures_Pa": {"inhibitor": 100, "co-reactant": 100}}, "surfaces": {"W(110)": {"is": "bare W(110)", "work_function_eV": {"r²SCAN+rVV10": 4.99}}, "Si₃N₄": {"is": "amorphous Si₃N₄ with 4.3 NH₂ and 4.3 NH per nm²", "note": "This is one patch of 1.2 nm² of one glass, whose sites differ from each other and from other patches'. Its top has tetrahedra that share an edge, which may be unusually reactive.", "slab's_band_edges_from_the_vacuum_eV": {"r²SCAN+rVV10": {"highest_filled": -4.53, "lowest_empty": -0.76}, "HSE06-D3(BJ)": {"highest_filled": -5.15, "lowest_empty": -0.75}}}}, "precursor_on_the_clean_surfaces": {"W(110)": {"cell": "1.13 nm², 64 atoms before the gas, 3×3 k-points and 510 eV", "doubts": ["Some of these results are doubtful; see the notes after them."], "whole_molecule": {"held_by": "4 bonds between its Mo and the face's W and 6 bonds between its Cl and the face's W", "shortest_distances_Å": {"its Mo to the face's W": 2.74, "its Cl to the face's W": 2.42}, "its_most_stretched_bond": "Mo–Cl, by 18%", "bader_charge_of_the_bound_molecule_e": -1.73, "binding_energy_eV": {"r²SCAN+rVV10": -6.79, "rev-vdW-DF2": -6.19, "optB88-vdW": -6.05, "spread": "0.74 eV (11%)"}, "vibrations": "calculated", "desorption": {"log10_prefactor_per_second_at_400_C": 18.0, "log10_rate_constant_per_second": {"r²SCAN+rVV10": [-46.1, -31.8, -22.7], "rev-vdW-DF2": [-40.3, -27.3, -19.1], "optB88-vdW": [-39.0, -26.3, -18.2], "spread": [7.1, 5.5, 4.5]}}}, "fastest_reaction_by_r²SCAN+rVV10_at_400_C": {"equation": "MoCl₅ → MoCl₄* + Cl*", "doubts": ["Some of these results are doubtful; see the notes after them."], "sort": "scission of its Mo–Cl bond", "lengths_at_its_top_Å": {"Mo–Cl, parting": 2.69}, "bader_charge_of_the_gas's_atoms_at_its_end_e": -1.92, "vibrations": "calculated", "log10_prefactor_per_second_at_400_C": 12.5, "notes_on_the_results": {"doubts": ["By r²SCAN+rVV10 at 400 °C its product mostly falls back, so its rate rests on the assumed further step, and would be higher if that is quicker, as when its parts move apart on the metal or one of them desorbs."]}}, "notes_on_the_results": {"doubts": ["The search for poses also met a reacted state (MoCl₅ → MoCl₃* + Cl* + Cl*) at about -7.4 eV in r²SCAN+rVV10, below the bound molecule and every product on the surface that is given. No path to it is given, so the molecule may be held more firmly than these values and rates suggest."]}}, "Si₃N₄": {"cell": "1.16 nm², 105 atoms before the gas, 1×1 k-points and 510 eV", "doubts": ["Some of these results are doubtful; see the notes after them."], "whole_molecule": {"held_by": "1 bond between its Mo and the face's N and 2 hydrogen bonds between its Cl and the face's H", "shortest_distances_Å": {"its Mo to the face's N": 1.88, "its Cl to the face's H": 2.08}, "its_most_stretched_bond": "Mo–Cl, by 10%", "bader_charge_of_the_bound_molecule_e": -0.68, "binding_energy_eV": {"r²SCAN+rVV10": -2.49, "rev-vdW-DF2": -2.27, "optB88-vdW": -2.47, "HSE06-D3(BJ)": -2.83, "spread": "0.56 eV (22%)"}, "vibrations": "calculated", "desorption": {"log10_prefactor_per_second_at_400_C": 18.3, "log10_rate_constant_per_second": {"r²SCAN+rVV10": [-4.3, 0.8, 3.9], "rev-vdW-DF2": [-2.2, 2.4, 5.2], "optB88-vdW": [-4.1, 0.9, 4.1], "HSE06-D3(BJ)": [-7.5, -1.8]}}}, "fastest_reaction_by_r²SCAN+rVV10_at_400_C": {"equation": "N–H* + MoCl₅ → N–MoCl₄* + HCl", "sort": "exchange of its Cl with the face's N–H", "lengths_at_its_top_Å": {"N–H, parting": 3.25, "Mo–Cl, parting": 3.53, "Mo–N, forming": 1.92}, "vibrations": "calculated", "log10_prefactor_per_second_at_400_C": 12.4, "notes_on_the_results": {"doubts": ["At its path's end the HCl has given its proton to another atom, so its desorption energy includes its forming again."]}}, "other_reactions": [{"equation": "MoCl₅ → MoCl₅*, with new covalent bonds", "notes_on_the_results": {"doubts": ["At 400 °C its product mostly falls back."]}}], "notes_on_the_results": {"doubts": ["One of the face's protons moved to, or well towards, another atom under the bound molecule. The binding includes that, and no barrier to it was searched for."]}}}, "inhibitor_on_the_clean_surfaces": {"W(110)": {"cell": "1.13 nm², 64 atoms before the gas, 3×3 k-points and 540 eV", "whole_molecule": {"held_by": "2 bonds between its O and the face's W and 6 bonds between its C and the face's W", "shortest_distances_Å": {"its O to the face's W": 2.01, "its C to the face's W": 2.2}, "its_most_stretched_bond": "C–O, by 11%", "bader_charge_of_the_bound_molecule_e": -1.36, "binding_energy_eV": {"r²SCAN+rVV10": -3.12, "rev-vdW-DF2": -2.61, "optB88-vdW": -2.42, "spread": "0.70 eV (22%)"}, "vibrations": "calculated", "desorption": {"log10_prefactor_per_second_at_400_C": 20.3, "log10_rate_constant_per_second": {"r²SCAN+rVV10": [-9.7, -2.9], "rev-vdW-DF2": [-4.7, 0.9, 4.4], "optB88-vdW": [-2.9, 2.3, 5.6]}}}, "fastest_reaction_by_r²SCAN+rVV10_at_400_C": {"equation": "Hacac → C₅H₇O₂* + H*, by C–H scission", "doubts": ["Some of these results are doubtful; see the notes after them."], "sort": "scission of one of its C–H bonds", "lengths_at_its_top_Å": {"C–H, parting": 1.46}, "bader_charge_of_the_gas's_atoms_at_its_end_e": -1.91, "barrier_eV": {"r²SCAN+rVV10": 0.19, "rev-vdW-DF2": 0.18, "optB88-vdW": 0.21, "spread": "0.03 eV (16%)"}, "vibrations": "calculated", "log10_prefactor_per_second_at_400_C": 13.3, "notes_on_the_results": {"doubts": ["Its reaction energy is that of a lower form of the product, to which no way was calculated."]}}, "log10_rate_of_the_fastest_reaction_per_site_per_second": {"r²SCAN+rVV10": [5.4, 5.3, 5.3], "rev-vdW-DF2": [5.4, 5.3, 5.3], "optB88-vdW": [5.4, 5.3, 5.3], "spread": [0.0, 0.0, 0.0]}, "other_reactions": [{"equation": "Hacac → acac* + H*, by O–H scission"}]}, "Si₃N₄": {"cell": "1.16 nm², 105 atoms before the gas, 1×1 k-points and 540 eV", "whole_molecule": {"held_by": "2 hydrogen bonds between its O and the face's H", "shortest_distances_Å": {"its O to the face's H": 2.11}, "bader_charge_of_the_bound_molecule_e": 0.0, "binding_energy_eV": {"r²SCAN+rVV10": -0.72, "rev-vdW-DF2": -0.67, "optB88-vdW": -0.85, "HSE06-D3(BJ)": -0.76, "ωB97M-V": -0.76, "spread": "0.18 eV (25%)"}, "vibrations": "calculated", "desorption": {"log10_prefactor_per_second_at_400_C": 17.1, "log10_rate_constant_per_second": {"r²SCAN+rVV10": [11.6, 12.8, "at once"], "rev-vdW-DF2": [12.0, "at once", "at once"], "optB88-vdW": [10.3, 11.9, 12.8], "HSE06-D3(BJ)": [11.2, 12.5, "at once"], "ωB97M-V": [11.1, 12.5, "at once"], "spread": [1.7, null, null]}}}, "fastest_reaction_by_r²SCAN+rVV10_at_400_C": {"equation": "NH₂* + Hacac → acac* + NH₃ (one of its paths)", "doubts": ["Its top is the highest structure on the lowest way through all that DFT's search calculated, and may be no true saddle.", "Some of these results are doubtful; see the notes after them."], "sort": "condensation of its O–H with the face's N–H group", "lengths_at_its_top_Å": {"O–H, parting": 1.83, "H–N, forming": 1.02, "Si–O, forming": 1.73}, "barrier_eV": {"r²SCAN+rVV10": 1.0, "rev-vdW-DF2": 1.08, "optB88-vdW": 1.03, "HSE06-D3(BJ)": 1.06, "ωB97M-V": 0.92, "spread": "0.16 eV (16%)"}, "reaction_energy_with_the_by_product_in_the_gas_eV": {"r²SCAN+rVV10": -0.43, "rev-vdW-DF2": -0.37, "optB88-vdW": -0.56, "HSE06-D3(BJ)": -0.5, "ωB97M-V": -0.58, "spread": "0.21 eV (49%)"}, "vibrations": "calculated", "log10_prefactor_per_second_at_400_C": 11.9, "notes_on_the_results": {"doubts": ["An approximate top stands in for its transition state, so its rate is rough."]}}, "log10_rate_of_the_fastest_reaction_per_site_per_second": {"r²SCAN+rVV10": [-4.3, -3.4, -2.8], "rev-vdW-DF2": [-5.5, -4.3, -3.6], "optB88-vdW": [-3.4, -2.7, -2.2], "HSE06-D3(BJ)": [-4.5, -3.6, -2.9], "ωB97M-V": [-3.1, -2.4, -2.0], "spread": [2.4]}, "other_reactions": [{"equation": "Hacac → acac* + H*, by O–H scission, opening one of the face's Si–N bonds", "notes_on_the_results": {"doubts": ["At 400 °C its product mostly falls back."]}}, {"equation": "NH₂* + Hacac → acac* + NH₃ (one of its paths)", "r²SCAN+rVV10": {"reaction_energy_with_the_by_product_in_the_gas_eV": -0.04, "the_same_with_the_product_settled_to_a_lower_form_which_the_rates_do_not_use_eV": -0.2}}]}}, "inhibitor_layers": {"W(110)": {"form": "a layer of C₅H₇O₂ from Hacac, held by C–W and O–W bonds (Hacac → C₅H₇O₂* + ½ H₂)", "molecules_in_the_cell": 4, "molecules_per_nm2": 2.7, "height_Å": 4.1, "bonds_to_the_face": {"C–W": {"for_each_molecule": 4.0, "mean_Å": 2.34}, "O–W": {"for_each_molecule": 4.5, "mean_Å": 2.16}}, "share_of_the_face_hidden_from_above": 0.91, "widest_opening_with_one_missing_Å": 5.1, "energy_of_adding_the_first_eV": {"r²SCAN+rVV10": -3.42, "rev-vdW-DF2": -3.03, "optB88-vdW": -3.04, "spread": "0.39 eV (11%)"}, "loss_by_H₂": {"equation": "C₅H₇O₂* + H₂ → Hacac + H*", "doubts": ["Some of these results are doubtful; see the notes after them."], "top_eV": {"r²SCAN+rVV10": 0.43, "rev-vdW-DF2": 0.52, "optB88-vdW": 0.63, "spread": "0.20 eV (47%)"}, "note": "In r²SCAN+rVV10 its top is crossed far faster than this, and the rate is set by the escape of what leaves.", "reaction_energy_with_the_by_product_adsorbed_eV": {"r²SCAN+rVV10": -0.29, "rev-vdW-DF2": -0.16, "optB88-vdW": -0.09, "spread": "0.20 eV (69%)"}, "reaction_energy_with_the_by_product_in_the_gas_eV": {"r²SCAN+rVV10": 2.28, "rev-vdW-DF2": 2.05, "optB88-vdW": 2.12, "spread": "0.23 eV (10%)"}, "vibrations": "calculated", "log10_rate_per_molecule_per_second": {"r²SCAN+rVV10": [-14.3, -7.2, -3.9], "rev-vdW-DF2": [-10.5, -5.3, -2.5], "optB88-vdW": [-10.8, -5.8, -2.9], "spread": [3.8]}, "notes_on_the_results": {"doubts": ["The layer is crowded, in that its weakest molecule gains 0.5 eV less than a lone one in r²SCAN+rVV10. Any one molecule's loss can relieve that, so a fast loss may only thin the layer."]}}}, "Si₃N₄": {"form": "a layer of C₅H₇O₂ from Hacac, held by O–Si bonds, in place of some of the face's NH₂ (Hacac + NH₂* → C₅H₇O₂* + NH₃)", "molecules_in_the_cell": 4, "molecules_per_nm2": 3.4, "height_Å": 4.0, "bonds_to_the_face": {"O–Si": {"for_each_molecule": 1.0, "mean_Å": 1.68}}, "hydrogen_bonds": {"the face's N–H to its O": {"for_each_molecule": 1.0, "mean_Å": 2.02}}, "share_of_the_face_hidden_from_above": 0.93, "widest_opening_from_above_Å": 1.2, "widest_opening_with_one_missing_Å": 3.9, "face's_protons_left_in_the_cell": {"N–H": 7}, "energy_of_adding_the_first_eV": {"r²SCAN+rVV10": -0.43, "rev-vdW-DF2": -0.37, "optB88-vdW": -0.56, "HSE06-D3(BJ)": -0.5, "ωB97M-V": -0.58, "spread": "0.21 eV (49%)"}, "notes_on_the_results": {"doubts": ["By r²SCAN+rVV10 this form wouldn't be taken up in 100 s at 100 Pa and then stay for a second, between 100 and 300 °C, so the layer may not form."]}}}, "precursor_on_a_full_layer": {"W(110)": {"cell": "1.48 nm², with 140 atoms in the slab and its layer, 2×2 k-points and a cutoff of 540 eV", "doubts": ["Some of these results are doubtful; see the notes after them."], "whole_molecule": {"held_by": "bonding of its Mo to the face's W and bonding of its Cl to the face's W", "shortest_distances_Å": {"its Cl to the face's W": 2.41, "its Mo to the face's W": 2.75}, "height_of_its_Mo_above_the_undisturbed_layer's_highest_heavy_atom_Å": -1.0, "bader_charge_of_the_bound_molecule_e": -1.67, "binding_energy_eV": {"r²SCAN+rVV10": -1.7, "rev-vdW-DF2": -1.18, "optB88-vdW": -1.08, "spread": "0.62 eV (36%)"}, "vibrations": "estimated", "desorption": {"log10_prefactor_per_second_at_400_C": 18.7, "log10_rate_constant_per_second": {"r²SCAN+rVV10": [3.0, 6.5, 8.7], "rev-vdW-DF2": [8.0, 10.4, 11.9], "optB88-vdW": [9.0, 11.2, 12.5], "spread": [6.0, 4.7, 3.8]}}}, "fastest_reaction_by_r²SCAN+rVV10_at_400_C": {"doubts": ["Some of these results are doubtful; see the notes after them."], "sort": "an attack at the O that anchors the inhibitor, with a ligand going to the face's W", "reaction_energy_eV": {"r²SCAN+rVV10": -2.0, "rev-vdW-DF2": -1.41, "optB88-vdW": -1.48, "spread": "0.59 eV (30%)"}, "vibrations": "estimated", "log10_prefactor_per_second_at_400_C": 13.6, "notes_on_the_results": {"doubts": ["A constrained structure stands in for its transition state, so its rate is rough. By r²SCAN+rVV10 at 400 °C its product mostly falls back, so its rate rests on the assumed further step, and would be higher if that is quicker.", "Its top is a structure with the whole precursor held where its way in between the inhibitors was hardest in the learned potential. That top, and so the barrier, are those of getting in between the inhibitors, and not of the change in bonds.", "Other bonds changed too, or an inhibitor was pushed up, and the energies include that."]}}, "log10_rate_of_the_fastest_reaction_per_site_per_second": {"r²SCAN+rVV10": [0.3, -2.2], "rev-vdW-DF2": [-4.1, -5.8], "optB88-vdW": [-0.6, -3.6, -5.5]}, "other_reactions": [{"equation": "MoCl₅ → MoCl₄* + Cl*", "doubts": ["Some of these results are doubtful; see the notes after them."], "r²SCAN+rVV10": {"reaction_energy_eV": -1.93}, "notes_on_the_results": {"doubts": ["At 400 °C its product mostly falls back.", "Its saddle wasn't followed down to the reactants and the products.", "The search moved inhibitors by up to 2.8 Å across the face, and the energies include that. No barrier to those moves was calculated, so the layer may block more than this shows.", "Other bonds changed too, or an inhibitor was pushed up, and the energies include that."]}}], "notes_on_the_results": {"doubts": ["The search moved inhibitors by up to 2.9 Å across the face, and the energies include that. No barrier to those moves was calculated, so the layer may block more than this shows."]}}, "Si₃N₄": "It isn't given here, since this layer isn't shown to stay at any of these temperatures, by any of the methods."}, "precursor_on_a_layer_with_one_molecule_missing": {"W(110)": {"cell": "1.48 nm², with 126 atoms in the slab and its layer, 2×2 k-points and a cutoff of 540 eV", "not_searched": ["No further reaction was searched, since in the learned potential the precursor reacts freely with the face itself."], "whole_molecule": {"held_by": "bonding of its Mo to the face's W and bonding of its Cl to the face's W", "shortest_distances_Å": {"its Cl to the face's W": 2.45, "its Mo to the face's W": 2.67}, "height_of_its_Mo_above_the_undisturbed_layer's_highest_heavy_atom_Å": -1.0, "bader_charge_of_the_bound_molecule_e": -1.83, "binding_energy_eV": {"r²SCAN+rVV10": -6.77, "rev-vdW-DF2": -6.14, "optB88-vdW": -6.09, "spread": "0.68 eV (10%)"}, "vibrations": "estimated", "desorption": {"log10_prefactor_per_second_at_400_C": 18.7, "log10_rate_constant_per_second": {"r²SCAN+rVV10": [-45.7, -31.4, -22.3], "rev-vdW-DF2": [-39.7, -26.7, -18.4], "optB88-vdW": [-39.2, -26.3, -18.1], "spread": [6.5, 5.1, 4.2]}}}, "fastest_reaction_by_r²SCAN+rVV10_at_400_C": {"doubts": ["Its top is a structure with a sum of its reacting bonds' lengths held where, in DFT's own scan along that, the force on its spring changed sign.", "Some of these results are doubtful; see the notes after them."], "sort": "scission of its Mo–Cl bond", "lengths_at_its_top_Å": {"Mo–Cl, parting": 3.72}, "barrier_eV": {"r²SCAN+rVV10": 0.38, "rev-vdW-DF2": 0.32, "optB88-vdW": 0.34, "spread": "0.06 eV (16%)"}, "top_eV": {"r²SCAN+rVV10": -6.39, "rev-vdW-DF2": -5.82, "optB88-vdW": -5.75, "spread": "0.64 eV (10%)"}, "reaction_energy_eV": {"r²SCAN+rVV10": -6.63, "rev-vdW-DF2": -6.05, "optB88-vdW": -5.95, "spread": "0.68 eV (10%)"}, "vibrations": "from the clean face and estimated", "log10_prefactor_per_second_at_400_C": 13.2, "notes_on_the_results": {"doubts": ["A constrained structure stands in for its transition state, so its rate is rough. By r²SCAN+rVV10 at 400 °C its product mostly falls back, so its rate rests on the assumed further step, and would be higher if that is quicker, as when its parts move apart on the metal or one of them desorbs.", "Other bonds changed too, or an inhibitor was pushed up, and the energies include that."]}}, "log10_rate_of_the_fastest_reaction_per_site_per_second": {"r²SCAN+rVV10": [-0.9, -0.5, -0.2], "rev-vdW-DF2": [-0.4, -0.1, 0.1], "optB88-vdW": [-0.9, -0.5, -0.2], "spread": [0.5, 0.4, 0.3]}}, "Si₃N₄": "It isn't given here, since this layer isn't shown to stay at any of these temperatures, by any of the methods."}, "comparison": {"about": "These are calculated steps on ideal slabs, and no forecast of whether or where a film grows, even where the methods agree. A rule that we built on such steps called 22 of 50 published cases of selective deposition rightly (44%), where always saying “no selectivity” gets 25. What follows comes from the same states as the rates above. The precursor's uptake is how often an empty site gains it for at least a second. Where the bound molecule stays that long, every collision is assumed to count, less any that a calculated saddle before that state turns back. Otherwise it's the collisions times the chance of its likeliest reaction that leaves its central atom there. It has a range where a product can fall back or carry that atom off, or where the whole molecule, if it ignored its neighbours, would fill most sites but leaves within a second, as the further step that uses that state up takes a second or no time. Where r²SCAN+rVV10 has a by-product leave within that second, its calculated exit is the further step, and gives no range. By our own criterion the inhibitor stays where a lone molecule takes the layer's form within 100 s at 100 Pa, and then can't return to the gas within a second. A form that loses an H to a metal, or an acidic one to a bare metallic nitride's N or a metal's adsorbed O (whose hop to the metal is assumed), stays instead unless it's over 0.2 eV uphill in free energy, with that H adsorbed or gone as H₂ at 0.1 Pa, and always where we lack the H's energy. The layer is then taken to be complete, unless heat removes one of its molecules, or takes one over the top of a scission on a metal (other than a β hydrogen's), within a second, which may only thin it, and the precursor then has no rate. Nor has it where a form that wouldn't last crosses such a top, or loses one of two fragments other than H, sooner than it returns to the gas. Otherwise, where no form stays the surface is taken to be clean, though a few molecules may still break there, and where only another form does, whose layer wasn't calculated, the precursor has no rate. A layer is full by our own cut-off on what a further molecule gains, and a missing molecule's site is as it was before the inhibitor came. Further bonds, cross-links and reactions of a molecule's leftover ligands are left out, and only a few sorts of loss were searched. A form that has given off a by-product is assumed not to return, though on a hydroxylated oxide it might, by taking a neighbouring OH's proton.", "the_inhibitor's_fate": {"W(110)": {"note": "These leave out its decomposition, which has no calculated rate.", "r²SCAN+rVV10": ["stays unless it decomposes", "stays unless it decomposes", "stays unless it decomposes"], "rev-vdW-DF2": ["stays unless it decomposes", "stays unless it decomposes", "stays unless it decomposes"], "optB88-vdW": ["stays unless it decomposes", "stays unless it decomposes", "stays unless it decomposes"]}, "Si₃N₄": {"r²SCAN+rVV10": ["reacts too slowly to stay", "reacts too slowly to stay", "reacts too slowly to stay"], "rev-vdW-DF2": ["reacts too slowly to stay", "reacts too slowly to stay", "reacts too slowly to stay"], "optB88-vdW": ["reacts too slowly to stay", "reacts too slowly to stay", "reacts too slowly to stay"], "HSE06-D3(BJ)": ["reacts too slowly to stay", "reacts too slowly to stay", "reacts too slowly to stay"], "ωB97M-V": ["reacts too slowly to stay", "reacts too slowly to stay", "reacts too slowly to stay"]}}, "log10_of_the_precursor's_uptake_on_W(110)_over_that_on_Si₃N₄": {"without the inhibitor": {"r²SCAN+rVV10": [0.0, 0.1, 0.5], "rev-vdW-DF2": [0.0, 0.5, "0.4 to 1.4"], "optB88-vdW": [0.0, 0.0]}}, "at_400_C": {"the inhibitor": "By r²SCAN+rVV10, on W(110) the inhibitor stays unless it decomposes, and on Si₃N₄ it reacts too slowly to stay. On W(110) the layer's form comes from scission of its O–H bond, but a lone molecule mostly reacts by scission of one of its C–H bonds, from which no way to that form was calculated. On W(110) no rate is given for the layer's loss by heat. On Si₃N₄ the inhibitor would react in about 10^3.4 s, so a longer dose or a slightly lower barrier would leave some of it. On Si₃N₄ the inhibitor's own barrier is rough, as its top is no saddle.", "without the inhibitor": "By r²SCAN+rVV10, on W(110) the precursor binds by 6.8 eV and stays, and is assumed to be taken up at every collision, which is an upper limit, as any barrier on its way in is left out. On Si₃N₄ the precursor is taken up by reacting (N–H* + MoCl₅ → N–MoCl₄* + HCl), at about 10^4 s⁻¹. On Si₃N₄ that uptake is an empty site's, but most sites hold the whole molecule, and so react at about 10^2 s⁻¹. Its calculated uptake is within tenfold on the two by all 3 methods. It's over 1 s⁻¹ on both by all 3 methods."}}, "run_times": {"about": "Measured hours of all the calculations that this pair draws on, most of which other records share. A card is a GPU.", "programs": ["dft", "dft", "PET-MAD-S 1.6.0", "simple-dftd3 1.7"], "r²SCAN+rVV10": {"core_hours": 872.4, "card_hours": 0.22}, "rev-vdW-DF2": {"core_hours": 96.55}, "optB88-vdW": {"core_hours": 96.55}, "HSE06-D3(BJ)": {"core_hours": 1.15, "card_hours": 0.16}, "ωB97M-V": {"core_hours": 2.83, "card_hours": 0.17}, "searches, and other runs": {"core_hours": 394.16, "card_hours": 0.22}}}